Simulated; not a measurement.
{"series": "A free film of a compound in the phase monoclinic (P2₁/c) with (-111) faces, 6 layers of cations thick, at its crystal's own lattice, bare, doped with 1 × (1 Y for the host's cation and 1 interstitial H) in the cell", "what_changes": "the compound", "about": "These values are gathered from the members' own records, and the series may have further members that aren't given here. A pair of members is compared in the methods that have both. The methods disagree on it if two put it in opposite orders, each by more than any stated margin, and it's otherwise too close to tell if one is within that margin. Signs are counted likewise. A percentage is null where the mean size is within the margin. Agreement between methods doesn't show that they're right.", "quantities": [{"quantity": "the segregation energy from the middle to the top layer, in eV for each atom of the first-named dopant", "methods_and_checks": ["Single points, in VASP unless another code is named, on r²SCAN+rVV10 structures that the learned potential PET-MAD searched, at 0 K with static nuclei. One-shot HSE06 is HSE06's energy and levels on r²SCAN+rVV10's orbitals, without self-consistency. Each member is in the lowest form that was found to keep its phase and its dopants' depth, and their sites in those needn't be alike. r²SCAN+rVV10's segregation energies, against 4 estimated from annealed surfaces (Y in ZrO2 and Al2O3, Ca in MgO and Mg in Al2O3): 143% off on average (our mark is 50%), and 3 are too large in size; 4 of 4 have the right sign. This missed our marks. Their trends across dopants, and the solution energies, are unchecked. A search with twice the effort, from another seed, found a lower form, by over 0.05 eV a cell, in 3 of 35 of the dopants' depths that keep their phase. The largest gain was 1.05 eV a cell, or 70% of their mean solution energy."], "members": [{"member": "HfO2", "r²SCAN+rVV10": -1.96, "r²SCAN": -1.943, "PBEsol": -1.73, "LDA": -1.714, "one-shot HSE06": -1.943}, {"member": "ZrO2", "r²SCAN+rVV10": -1.591, "r²SCAN": -1.586, "PBEsol": -1.444, "LDA": -1.448, "one-shot HSE06": -1.665}, {"member": "Hf0.5Zr0.5O2", "r²SCAN+rVV10": -1.722, "r²SCAN": -1.708, "PBEsol": -1.552, "LDA": -1.547, "one-shot HSE06": -1.754}], "agreement": {"margin": 0.03, "all methods": {"on_each_member's_sign": {"agree": 3, "disagree": 0}, "on_each_pair's_order": {"agree": 3, "disagree": 0}}, "r²SCAN against r²SCAN+rVV10": {"on_each_member's_sign": {"agree": 3, "disagree": 0}, "on_each_pair's_order": {"agree": 3, "disagree": 0}, "mean_difference": 0.012, "mean_absolute_difference_as_percent_of_the_mean_size": 0.7, "mean_absolute_difference_in_changes_between_members_as_percent_of_their_mean_size": 3.3}, "PBEsol against r²SCAN+rVV10": {"on_each_member's_sign": {"agree": 3, "disagree": 0}, "on_each_pair's_order": {"agree": 3, "disagree": 0}, "mean_difference": 0.182, "mean_absolute_difference_as_percent_of_the_mean_size": 10.4, "mean_absolute_difference_in_changes_between_members_as_percent_of_their_mean_size": 22.5}, "LDA against r²SCAN+rVV10": {"on_each_member's_sign": {"agree": 3, "disagree": 0}, "on_each_pair's_order": {"agree": 3, "disagree": 0}, "mean_difference": 0.188, "mean_absolute_difference_as_percent_of_the_mean_size": 10.7, "mean_absolute_difference_in_changes_between_members_as_percent_of_their_mean_size": 27.9}, "one-shot HSE06 against r²SCAN+rVV10": {"on_each_member's_sign": {"agree": 3, "disagree": 0}, "on_each_pair's_order": {"agree": 3, "disagree": 0}, "mean_difference": -0.0297, "mean_absolute_difference_as_percent_of_the_mean_size": 2.3, "mean_absolute_difference_in_changes_between_members_as_percent_of_their_mean_size": 24.7}}}, {"quantity": "the segregation energy from the middle to the second layer, in eV for each atom of the first-named dopant", "methods_and_checks": ["Single points, in VASP unless another code is named, on r²SCAN+rVV10 structures that the learned potential PET-MAD searched, at 0 K with static nuclei. One-shot HSE06 is HSE06's energy and levels on r²SCAN+rVV10's orbitals, without self-consistency. Each member is in the lowest form that was found to keep its phase and its dopants' depth, and their sites in those needn't be alike. r²SCAN+rVV10's segregation energies, against 4 estimated from annealed surfaces (Y in ZrO2 and Al2O3, Ca in MgO and Mg in Al2O3): 143% off on average (our mark is 50%), and 3 are too large in size; 4 of 4 have the right sign. This missed our marks. Their trends across dopants, and the solution energies, are unchecked. A search with twice the effort, from another seed, found a lower form, by over 0.05 eV a cell, in 3 of 35 of the dopants' depths that keep their phase. The largest gain was 1.05 eV a cell, or 70% of their mean solution energy."], "members": [{"member": "HfO2", "r²SCAN+rVV10": 0.018, "r²SCAN": 0.03, "PBEsol": 0.02, "LDA": 0.003, "one-shot HSE06": 0.034}, {"member": "ZrO2", "r²SCAN+rVV10": 0.018, "r²SCAN": 0.029, "PBEsol": 0.017, "LDA": -0.001, "one-shot HSE06": 0.03}, {"member": "Hf0.5Zr0.5O2", "r²SCAN+rVV10": 0.026, "r²SCAN": 0.038, "PBEsol": 0.02, "LDA": 0.003, "one-shot HSE06": 0.04}], "agreement": {"margin": 0.03, "all methods": {"on_each_member's_sign": {"agree": 0, "disagree": 0, "too_close_to_tell": 3}, "on_each_pair's_order": {"agree": 0, "disagree": 0, "too_close_to_tell": 3}}, "r²SCAN against r²SCAN+rVV10": {"on_each_member's_sign": {"agree": 0, "disagree": 0, "too_close_to_tell": 3}, "on_each_pair's_order": {"agree": 0, "disagree": 0, "too_close_to_tell": 3}, "mean_difference": 0.0117, "mean_absolute_difference_as_percent_of_the_mean_size": null, "mean_absolute_difference_in_changes_between_members_as_percent_of_their_mean_size": null}, "PBEsol against r²SCAN+rVV10": {"on_each_member's_sign": {"agree": 0, "disagree": 0, "too_close_to_tell": 3}, "on_each_pair's_order": {"agree": 0, "disagree": 0, "too_close_to_tell": 3}, "mean_difference": -0.00167, "mean_absolute_difference_as_percent_of_the_mean_size": null, "mean_absolute_difference_in_changes_between_members_as_percent_of_their_mean_size": null}, "LDA against r²SCAN+rVV10": {"on_each_member's_sign": {"agree": 0, "disagree": 0, "too_close_to_tell": 3}, "on_each_pair's_order": {"agree": 0, "disagree": 0, "too_close_to_tell": 3}, "mean_difference": -0.019, "mean_absolute_difference_as_percent_of_the_mean_size": null, "mean_absolute_difference_in_changes_between_members_as_percent_of_their_mean_size": null}, "one-shot HSE06 against r²SCAN+rVV10": {"on_each_member's_sign": {"agree": 0, "disagree": 0, "too_close_to_tell": 3}, "on_each_pair's_order": {"agree": 0, "disagree": 0, "too_close_to_tell": 3}, "mean_difference": 0.014, "mean_absolute_difference_as_percent_of_the_mean_size": null, "mean_absolute_difference_in_changes_between_members_as_percent_of_their_mean_size": null}}}, {"quantity": "the segregation energy from the second to the top layer, in eV for each atom of the first-named dopant", "methods_and_checks": ["Single points, in VASP unless another code is named, on r²SCAN+rVV10 structures that the learned potential PET-MAD searched, at 0 K with static nuclei. One-shot HSE06 is HSE06's energy and levels on r²SCAN+rVV10's orbitals, without self-consistency. Each member is in the lowest form that was found to keep its phase and its dopants' depth, and their sites in those needn't be alike. r²SCAN+rVV10's segregation energies, against 4 estimated from annealed surfaces (Y in ZrO2 and Al2O3, Ca in MgO and Mg in Al2O3): 143% off on average (our mark is 50%), and 3 are too large in size; 4 of 4 have the right sign. This missed our marks. Their trends across dopants, and the solution energies, are unchecked. A search with twice the effort, from another seed, found a lower form, by over 0.05 eV a cell, in 3 of 35 of the dopants' depths that keep their phase. The largest gain was 1.05 eV a cell, or 70% of their mean solution energy."], "members": [{"member": "HfO2", "r²SCAN+rVV10": -1.978, "r²SCAN": -1.973, "PBEsol": -1.75, "LDA": -1.717, "one-shot HSE06": -1.977}, {"member": "ZrO2", "r²SCAN+rVV10": -1.609, "r²SCAN": -1.615, "PBEsol": -1.46, "LDA": -1.447, "one-shot HSE06": -1.696}, {"member": "Hf0.5Zr0.5O2", "r²SCAN+rVV10": -1.748, "r²SCAN": -1.746, "PBEsol": -1.573, "LDA": -1.55, "one-shot HSE06": -1.794}], "agreement": {"margin": 0.03, "all methods": {"on_each_member's_sign": {"agree": 3, "disagree": 0}, "on_each_pair's_order": {"agree": 3, "disagree": 0}}, "r²SCAN against r²SCAN+rVV10": {"on_each_member's_sign": {"agree": 3, "disagree": 0}, "on_each_pair's_order": {"agree": 3, "disagree": 0}, "mean_difference": 0.000333, "mean_absolute_difference_as_percent_of_the_mean_size": 0.2, "mean_absolute_difference_in_changes_between_members_as_percent_of_their_mean_size": 3.0}, "PBEsol against r²SCAN+rVV10": {"on_each_member's_sign": {"agree": 3, "disagree": 0}, "on_each_pair's_order": {"agree": 3, "disagree": 0}, "mean_difference": 0.184, "mean_absolute_difference_as_percent_of_the_mean_size": 10.3, "mean_absolute_difference_in_changes_between_members_as_percent_of_their_mean_size": 21.4}, "LDA against r²SCAN+rVV10": {"on_each_member's_sign": {"agree": 3, "disagree": 0}, "on_each_pair's_order": {"agree": 3, "disagree": 0}, "mean_difference": 0.207, "mean_absolute_difference_as_percent_of_the_mean_size": 11.6, "mean_absolute_difference_in_changes_between_members_as_percent_of_their_mean_size": 26.8}, "one-shot HSE06 against r²SCAN+rVV10": {"on_each_member's_sign": {"agree": 3, "disagree": 0}, "on_each_pair's_order": {"agree": 3, "disagree": 0}, "mean_difference": -0.044, "mean_absolute_difference_as_percent_of_the_mean_size": 2.5, "mean_absolute_difference_in_changes_between_members_as_percent_of_their_mean_size": 23.8}}}, {"quantity": "the solution energy in the middle, against the dopants' and the host's own compounds and free H2O at 0 K, in eV for each atom of the first-named dopant", "methods_and_checks": ["Single points, in VASP unless another code is named, on r²SCAN+rVV10 structures that the learned potential PET-MAD searched, at 0 K with static nuclei. One-shot HSE06 is HSE06's energy and levels on r²SCAN+rVV10's orbitals, without self-consistency. Each member is in the lowest form that was found to keep its phase and its dopants' depth, and their sites in those needn't be alike. r²SCAN+rVV10's segregation energies, against 4 estimated from annealed surfaces (Y in ZrO2 and Al2O3, Ca in MgO and Mg in Al2O3): 143% off on average (our mark is 50%), and 3 are too large in size; 4 of 4 have the right sign. This missed our marks. Their trends across dopants, and the solution energies, are unchecked. A search with twice the effort, from another seed, found a lower form, by over 0.05 eV a cell, in 3 of 35 of the dopants' depths that keep their phase. The largest gain was 1.05 eV a cell, or 70% of their mean solution energy."], "members": [{"member": "HfO2", "r²SCAN+rVV10": 0.113, "r²SCAN": 0.218, "PBEsol": 0.125, "LDA": -0.157, "one-shot HSE06": 0.323}, {"member": "ZrO2", "r²SCAN+rVV10": -0.023, "r²SCAN": 0.08, "PBEsol": 0.016, "LDA": -0.243, "one-shot HSE06": 0.206}, {"member": "Hf0.5Zr0.5O2", "r²SCAN+rVV10": -0.003, "r²SCAN": 0.1, "PBEsol": 0.034, "LDA": -0.233, "one-shot HSE06": 0.221}], "agreement": {"margin": 0.03, "all methods": {"on_each_member's_sign": {"agree": 0, "disagree": 3}, "on_each_pair's_order": {"agree": 2, "disagree": 0, "too_close_to_tell": 1}}, "r²SCAN against r²SCAN+rVV10": {"on_each_member's_sign": {"agree": 1, "disagree": 0, "too_close_to_tell": 2}, "on_each_pair's_order": {"agree": 2, "disagree": 0, "too_close_to_tell": 1}, "mean_difference": 0.104, "mean_absolute_difference_as_percent_of_the_mean_size": 223.7, "mean_absolute_difference_in_changes_between_members_as_percent_of_their_mean_size": 1.5}, "PBEsol against r²SCAN+rVV10": {"on_each_member's_sign": {"agree": 1, "disagree": 0, "too_close_to_tell": 2}, "on_each_pair's_order": {"agree": 2, "disagree": 0, "too_close_to_tell": 1}, "mean_difference": 0.0293, "mean_absolute_difference_as_percent_of_the_mean_size": 63.3, "mean_absolute_difference_in_changes_between_members_as_percent_of_their_mean_size": 19.9}, "LDA against r²SCAN+rVV10": {"on_each_member's_sign": {"agree": 0, "disagree": 1, "too_close_to_tell": 2}, "on_each_pair's_order": {"agree": 2, "disagree": 0, "too_close_to_tell": 1}, "mean_difference": -0.24, "mean_absolute_difference_as_percent_of_the_mean_size": 518.0, "mean_absolute_difference_in_changes_between_members_as_percent_of_their_mean_size": 36.8}, "one-shot HSE06 against r²SCAN+rVV10": {"on_each_member's_sign": {"agree": 1, "disagree": 0, "too_close_to_tell": 2}, "on_each_pair's_order": {"agree": 2, "disagree": 0, "too_close_to_tell": 1}, "mean_difference": 0.221, "mean_absolute_difference_as_percent_of_the_mean_size": 477.0, "mean_absolute_difference_in_changes_between_members_as_percent_of_their_mean_size": 14.0}}}, {"quantity": "the solution energy in the top layer, against the dopants' and the host's own compounds and free H2O at 0 K, in eV for each atom of the first-named dopant", "methods_and_checks": ["Single points, in VASP unless another code is named, on r²SCAN+rVV10 structures that the learned potential PET-MAD searched, at 0 K with static nuclei. One-shot HSE06 is HSE06's energy and levels on r²SCAN+rVV10's orbitals, without self-consistency. Each member is in the lowest form that was found to keep its phase and its dopants' depth, and their sites in those needn't be alike. r²SCAN+rVV10's segregation energies, against 4 estimated from annealed surfaces (Y in ZrO2 and Al2O3, Ca in MgO and Mg in Al2O3): 143% off on average (our mark is 50%), and 3 are too large in size; 4 of 4 have the right sign. This missed our marks. Their trends across dopants, and the solution energies, are unchecked. A search with twice the effort, from another seed, found a lower form, by over 0.05 eV a cell, in 3 of 35 of the dopants' depths that keep their phase. The largest gain was 1.05 eV a cell, or 70% of their mean solution energy."], "members": [{"member": "HfO2", "r²SCAN+rVV10": -1.846, "r²SCAN": -1.725, "PBEsol": -1.605, "LDA": -1.871, "one-shot HSE06": -1.62}, {"member": "ZrO2", "r²SCAN+rVV10": -1.615, "r²SCAN": -1.506, "PBEsol": -1.427, "LDA": -1.691, "one-shot HSE06": -1.46}, {"member": "Hf0.5Zr0.5O2", "r²SCAN+rVV10": -1.725, "r²SCAN": -1.609, "PBEsol": -1.518, "LDA": -1.78, "one-shot HSE06": -1.533}], "agreement": {"margin": 0.03, "all methods": {"on_each_member's_sign": {"agree": 3, "disagree": 0}, "on_each_pair's_order": {"agree": 3, "disagree": 0}}, "r²SCAN against r²SCAN+rVV10": {"on_each_member's_sign": {"agree": 3, "disagree": 0}, "on_each_pair's_order": {"agree": 3, "disagree": 0}, "mean_difference": 0.115, "mean_absolute_difference_as_percent_of_the_mean_size": 6.7, "mean_absolute_difference_in_changes_between_members_as_percent_of_their_mean_size": 5.2}, "PBEsol against r²SCAN+rVV10": {"on_each_member's_sign": {"agree": 3, "disagree": 0}, "on_each_pair's_order": {"agree": 3, "disagree": 0}, "mean_difference": 0.212, "mean_absolute_difference_as_percent_of_the_mean_size": 12.3, "mean_absolute_difference_in_changes_between_members_as_percent_of_their_mean_size": 22.9}, "LDA against r²SCAN+rVV10": {"on_each_member's_sign": {"agree": 3, "disagree": 0}, "on_each_pair's_order": {"agree": 3, "disagree": 0}, "mean_difference": -0.052, "mean_absolute_difference_as_percent_of_the_mean_size": 3.0, "mean_absolute_difference_in_changes_between_members_as_percent_of_their_mean_size": 22.1}, "one-shot HSE06 against r²SCAN+rVV10": {"on_each_member's_sign": {"agree": 3, "disagree": 0}, "on_each_pair's_order": {"agree": 3, "disagree": 0}, "mean_difference": 0.191, "mean_absolute_difference_as_percent_of_the_mean_size": 11.0, "mean_absolute_difference_in_changes_between_members_as_percent_of_their_mean_size": 30.7}}}, {"quantity": "the change in the top's vacuum level over the bottom's, with the dopants in the top layer, in eV", "methods_and_checks": ["Single points, in VASP unless another code is named, on r²SCAN+rVV10 structures that the learned potential PET-MAD searched, at 0 K with static nuclei. One-shot HSE06 is HSE06's energy and levels on r²SCAN+rVV10's orbitals, without self-consistency. Each member is in the lowest form that was found to keep its phase and its dopants' depth, and their sites in those needn't be alike. It hasn't been checked against measurements. A search with twice the effort, from another seed, found a lower form, by over 0.05 eV a cell, in 3 of 35 of the dopants' depths that keep their phase. The largest gain was 1.05 eV a cell, or 70% of their mean solution energy. A doped film often has several nearly tied forms, and which is lowest can change the vacuum's step by 1 eV, or as much as its whole size."], "members": [{"member": "HfO2", "r²SCAN+rVV10": -0.99, "r²SCAN": -0.99, "PBEsol": -0.97, "LDA": -0.98}, {"member": "ZrO2", "r²SCAN+rVV10": -0.84, "r²SCAN": -0.84, "PBEsol": -0.82, "LDA": -0.83}, {"member": "Hf0.5Zr0.5O2", "r²SCAN+rVV10": -0.93, "r²SCAN": -0.93, "PBEsol": -0.9, "LDA": -0.92}], "agreement": {"margin": 0.05, "all methods": {"on_each_member's_sign": {"agree": 3, "disagree": 0}, "on_each_pair's_order": {"agree": 3, "disagree": 0}}, "r²SCAN against r²SCAN+rVV10": {"on_each_member's_sign": {"agree": 3, "disagree": 0}, "on_each_pair's_order": {"agree": 3, "disagree": 0}, "mean_difference": 0.0, "mean_absolute_difference_as_percent_of_the_mean_size": 0.0, "mean_absolute_difference_in_changes_between_members_as_percent_of_their_mean_size": 0.0}, "PBEsol against r²SCAN+rVV10": {"on_each_member's_sign": {"agree": 3, "disagree": 0}, "on_each_pair's_order": {"agree": 3, "disagree": 0}, "mean_difference": 0.0233, "mean_absolute_difference_as_percent_of_the_mean_size": 2.5, "mean_absolute_difference_in_changes_between_members_as_percent_of_their_mean_size": 6.7}, "LDA against r²SCAN+rVV10": {"on_each_member's_sign": {"agree": 3, "disagree": 0}, "on_each_pair's_order": {"agree": 3, "disagree": 0}, "mean_difference": 0.01, "mean_absolute_difference_as_percent_of_the_mean_size": 1.1, "mean_absolute_difference_in_changes_between_members_as_percent_of_their_mean_size": 0.0}}}]}